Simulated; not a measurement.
{"formula": "ZrMnSi", "space_group": "Pnma", "property": "orbital make-up of the electronic states", "method": {"name": "r²SCAN, with Löwdin's projections of the states", "program": "our DFT code", "known_error": "In our tests on 61 crystals, our DFT code and VASP agreed within 0.05 eV on a centre and 1 point on a share nine times in ten, but another choice of orbitals often changes a share by 10 to 60% of itself, and typically moves a centre by 0.1 eV, or by 0.3 for an early metal's d and 0.7 for a metal's p."}, "notes": ["Our DFT code projects the states on free atoms' orbitals, made orthogonal by Löwdin's method, and our own script averages over energy, so counts and shares are approximate.", "A shell's centre is the mean energy of the middle 80% of its filled states, over all its element's atoms, and its marks are the means around their 10% and 90% points. Its count includes its share of the bonds, so a formally empty shell has one too.", "Energies are from the Fermi level, and states are counted down to −12 eV, or −17 for Zr 4d and Si 3p. A shell may have gaps between its marks, so its centre is a mean and needn't be a level. Weight in a distant band can pull a mark far out, and the centre too.", "Densities of states are of both spins, and are converged to about 5%, except beside narrow peaks and in dips. Those at the Fermi level are averaged over about 0.1 eV, so beside a steep edge they take in its tail.", "The rest of the states lies in shells that aren't named, such as most elements' outer s, or in no orbital, as between the atoms. Most metals' empty p shells aren't projected on, so their neighbours' counts and shares take in part of that weight.", "The remaining notes are on the crystal's structure and ground state.", "r²SCAN can give a metal moments that are too large, or that the real one lacks, and can choose the wrong order.", "r²SCAN's large moments on Mn made several metals' volumes over 5% too large in our tests."], "caution": "The crystal's structure or ground state is in some doubt; see the notes after the results.", "values": {"filled_shells": {"Zr 4d": {"electrons_per_atom": 3.2, "centre_eV": -2.19, "lower_mark_eV": -6.0, "upper_mark_eV": -0.5}, "Mn 3d": {"electrons_per_atom": 5.7, "centre_eV": -2.85, "lower_mark_eV": -4.3, "upper_mark_eV": -1.0}, "Si 3p": {"electrons_per_atom": 3.3, "centre_eV": -3.21, "lower_mark_eV": -5.2, "upper_mark_eV": -1.3}}, "states_at_the_fermi_level_per_eV_per_atom": 0.24, "mean_states_per_eV_per_atom_in_ranges_from_the_fermi_level": {"−1.5 to 0 eV": 0.62, "−0.3 to 0 eV": 0.43, "0 to 0.3 eV": 0.27, "0 to 1.5 eV": 0.67}, "shares_at_the_fermi_level_percent": {"Zr 4d": 45, "Mn 3d": 39, "Si 3p": 7, "the rest": 9}, "states_at_the_fermi_level_per_eV_per_atom_of_its_element": {"Zr 4d": 0.33, "Mn 3d": 0.29, "Si 3p": 0.053}}, "structure": {"cell": {"a": 6.555, "b": 3.859, "c": 7.702}, "sites": [["Zr", "4c", 0.0228, 0.25, 0.1773], ["Mn", "4c", 0.1458, 0.25, 0.5613], ["Si", "4c", 0.2712, 0.25, 0.8741]], "relaxed_in": "r²SCAN", "starting_structure": "a calculated one from the Materials Project"}, "ground_state": {"method": "r²SCAN", "program": "our DFT code", "energy_above_hull_meV_per_atom": 0, "magnetic_order": "antiferromagnetic"}, "notes_on_the_results": {"notes": ["Within 1.5 eV of the Fermi level the density of states, per eV and atom and averaged over about 0.1 eV, is highest (1.01) at +0.80 eV. It stays above half of that from +0.33 to +1.03 eV. Within 1.5 eV of the Fermi level it is lowest (0.21) at +0.05 eV.", "The remaining notes are on the crystal's structure and ground state.", "Only estimates put some other structures of this formula higher, so one may still be lower. They rest partly on a stored DFT result in our DFT code's r²SCAN+rVV10, shifted by a fit to the scale of our DFT code's r²SCAN, and partly on a structure that a learned potential relaxed, and DFT didn't."]}, "run_times": {"this_property": ["Our DFT code, r²SCAN single point with density of states (12 atoms, 270 k-points, 1,530-point k-mesh for the density of states, spin-polarised): 77 s on 16 vCPUs (AMD EPYC)."]}}